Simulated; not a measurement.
{"formula": "K2TcBr5Cl", "space_group": "I4mm", "property": "orbital make-up of the electronic states", "method": {"name": "r²SCAN+rVV10, with Löwdin's projections of the states", "program": "our DFT code", "known_error": "In our tests on 61 crystals, our DFT code and VASP agreed within 0.05 eV on a centre and 1 point on a share nine times in ten, but another choice of orbitals often changes a share by 10 to 60% of itself, and typically moves a centre by 0.1 eV, or by 0.3 for an early metal's d and 0.7 for a metal's p."}, "notes": ["Our DFT code projects the states on free atoms' orbitals, made orthogonal by Löwdin's method, and our own script averages over energy, so counts and shares are approximate.", "A shell's centre is the mean energy of the middle 80% of its filled states, over all its element's atoms, and its marks are the means around their 10% and 90% points. Its count includes its share of the bonds, so a formally empty shell has one too.", "Energies are from the valence-band top, and states are counted down to −12 eV, or −17 for K 3p, Br 4p and Cl 3p. A shell may have gaps between its marks, so its centre is a mean and needn't be a level. Weight in a distant band can pull a mark far out, and the centre too.", "The shares of the highest filled and the lowest empty state are means over any states that are degenerate with them. Those within 0.3 eV can differ, since a flatter band nearby can outweigh that state.", "The rest of the states lies in shells that aren't named, such as most elements' outer s, or in no orbital, as between the atoms. Most metals' empty p shells aren't projected on, so their neighbours' counts and shares take in part of that weight.", "These states are calculated without spin–orbit coupling, which would split Br 4p.", "The remaining notes are on the crystal's structure and ground state.", "Without a U, the gap in r²SCAN+rVV10 of a compound with moments on an open d shell can be several times too narrow.", "r²SCAN+rVV10 can choose the wrong magnetic order, or give one to a crystal that really has none."], "structure": {"cell": {"a": 7.259, "c": 10.075}, "sites": [["K", "4b", 0, 0.5, 0], ["Tc", "2a", 0, 0, 0.2481], ["Br", "2a", 0, 0, 0.4963], ["Br", "8c", 0.245, 0.245, 0.2499], ["Cl", "2a", 0, 0, 0.0136]], "relaxed_in": "r²SCAN+rVV10", "starting_structure": "a calculated one from the Alexandria database"}, "values": {"filled_shells": {"K 3p": {"electrons_per_atom": 6.0, "centre_eV": -12.41, "lower_mark_eV": -12.4, "upper_mark_eV": -12.4}, "Tc 4d": {"electrons_per_atom": 5.3, "centre_eV": -2.71, "lower_mark_eV": -3.9, "upper_mark_eV": -0.3}, "Br 4p": {"electrons_per_atom": 5.4, "centre_eV": -1.72, "lower_mark_eV": -3.6, "upper_mark_eV": -0.4}, "Cl 3p": {"electrons_per_atom": 5.5, "centre_eV": -2.23, "lower_mark_eV": -3.9, "upper_mark_eV": -0.7}}, "shares_within_0.3_eV_of_the_valence_band_top_percent": {"Br 4p": 73, "Tc 4d": 21, "Cl 3p": 6, "the rest": 1}, "shares_within_0.3_eV_of_the_conduction_band_bottom_percent": {"Tc 4d": 78, "Br 4p": 15, "Cl 3p": 3, "the rest": 3}, "shares_of_the_highest_filled_state_percent": {"Br 4p": 46, "Tc 4d": 42, "Cl 3p": 11, "the rest": 1}, "shares_of_the_lowest_empty_state_percent": {"Tc 4d": 82, "Br 4p": 9, "Cl 3p": 4, "the rest": 5}}, "ground_state": {"method": "r²SCAN+rVV10", "program": "our DFT code", "energy_above_hull_meV_per_atom": 8, "magnetic_order": "antiferromagnetic"}, "notes_on_the_results": {"notes": ["The highest energy at which K 3p holds most of the states is −12.34 eV, and the next band begins 7.80 eV above that."]}, "run_times": {"this_property": ["Our DFT code, r²SCAN+rVV10 single point with density of states (18 atoms, 48 k-points, 384-point k-mesh for the density of states, spin-polarised): 1.8 min on 16 vCPUs (Intel Xeon)."]}}